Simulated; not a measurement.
{"formula": "Mn3Ir", "space_group": "Cmcm", "property": "plasma frequency and Fermi velocity", "method": {"name": "r²SCAN", "program": "The DFT code and BoltzTraP2 26.3.1", "known_error": "In our tests on 28 metals, its plasma frequencies missed the measured ones by 13% in the median and were mostly too high, most of all in the magnets Fe and FeSn, at 1.7 and 2.6 times the measured."}, "notes": ["BoltzTraP2 interpolated the bands from 3017 irreducible k-points. The sums over the Fermi surface are at 300 K, without spin–orbit coupling. The plasma frequency is Drude's, unscreened. All electrons are taken to have one mean free path λ, which isn't calculated. Correlations that make electrons heavier are left out.", "These are the figures of the magnetic order that is given, and can change much with that order.", "The remaining notes are on the crystal's structure and ground state.", "r²SCAN can give a metal moments that are too large, or that the real one lacks, and can choose the wrong order.", "r²SCAN's large moments on Mn made several metals' volumes over 5% too large in our tests."], "caution": "The crystal's structure or ground state is in some doubt; see the notes after the results.", "values": {"plasma_frequency_eV": 2.51, "rms_fermi_velocity_1e5_m_per_s": 2.81, "resistivity_times_mean_free_path_1e-16_ohm_m2": 24.6, "lowest_plasma_frequency_eV": 2.34, "highest_plasma_frequency_eV": 2.7, "resistivity_times_mean_free_path_along_best_axis_1e-16_ohm_m2": 21.2, "resistivity_times_mean_free_path_along_worst_axis_1e-16_ohm_m2": 29.5, "spin_polarisation_of_current_percent": -45}, "structure": {"cell": {"a": 5.482, "b": 9.271, "c": 8.839}, "sites": [["Mn", "4a", 0, 0, 0], ["Mn", "4c", 0, 0.3285, 0.25], ["Mn", "8d", 0.25, 0.25, 0], ["Mn", "8g", 0.2481, 0.571, 0.25], ["Ir", "4b", 0, 0.5, 0], ["Ir", "4c", 0, 0.8202, 0.25]], "relaxed_in": "r²SCAN", "starting_structure": "a calculated one from the Alexandria database"}, "ground_state": {"method": "r²SCAN", "program": "dft", "energy_above_hull_meV_per_atom": 9, "magnetic_order": "ferrimagnetic"}, "notes_on_the_results": {"notes": ["The plasma frequency is 2.70 eV along b, 2.49 along c and 2.34 along a, with a root mean square of 2.51.", "The resistivity times λ is 21.2 × 10⁻¹⁶ Ω m² along b, 24.4 along c and 29.5 along a, with a harmonic mean of 24.6.", "The mean plasma frequency is 1.32 eV for the majority spin and 2.14 eV for the minority spin, which add in squares. In these sums the two spins have 0.13 and 0.30 states per eV and atom, with root-mean-square velocities of 2.72 and 2.85 × 10⁵ m/s. With one relaxation time, the current's spin polarisation is 45%, in favour of the minority spin.", "The remaining notes are on the crystal's structure and ground state.", "The crystal's relaxation began in space group P6_3/mmc with 16 atoms in the primitive cell, and didn't keep that symmetry.", "The crystal lies 9 meV per atom above another structure of this formula, one built by analogy with a form of Re₃Ir, in space group Pm-3m.", "A non-collinear magnetic order, of which none was calculated, is likely to be lower."]}, "run_times": {"this_property": ["r²SCAN single point with band energies, 26 runs (16 atoms, 384 k-points, spin-polarised): from 20 s (bands at 78 k-points) to 2.5 min (bands at 302 k-points) on 16 vCPUs, summing to 23 min.", "BoltzTraP2, band interpolation and Boltzmann transport, 5 runs (16 atoms): from 5 s (20 bands, 78 irreducible k-points) to 90 s (22 bands, 3,017 irreducible k-points) on 4 vCPUs (AMD EPYC), summing to 2.0 min.", "Together these used 6.3 vCPU-hours."]}}